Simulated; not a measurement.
{"formula": "MgHfRhIn", "space_group": "P4mm", "property": "surface energy and work function", "of": {"face": "(1 0 0)", "terminations": ["MgHf, with RhIn at 1.58 Å beneath it as cut", "RhIn, with MgHf at 1.58 Å beneath it as cut"]}, "method": {"name": "r²SCAN on a slab", "program": "dft", "known_error": "In our r²SCAN tests on four faces of Fe and Ni, work functions were 0.25 to 1.0 eV too low, and Fe's mean surface energy matched measurement; other magnets' are untested."}, "notes": ["The slab was started in the crystal's magnetic order, and no other was tried at the face.", "The surface stress is rough: in our test on one face of a metal, it went from 0.8 to 1.9 N/m with the mesh and the thickness.", "The cut breaks 8.4 Hf–In (3.13 Å), 8.4 Hf–Rh (2.73 Å), 8.4 Mg–In (3.10 Å), 8.4 Mg–Rh (2.76 Å), 4.2 Hf–Hf (3.17 Å), 4.2 In–In (3.17 Å), 4.2 Mg–Mg (3.17 Å) and 4.2 Rh–Rh (3.17 Å) bonds per nm², for the two new faces together.", "The slab's two sides differ, so its energy and stress are their means, and any pair of numbers is in the order of the terminations.", "The slab is bare and stoichiometric. A learned potential (PET-OMat) chose its cut and starting positions, from which r²SCAN relaxed it, with its middle held. A reconstruction may have been missed, and no other thickness was tried.", "The values leave out spin–orbit coupling."], "caution": "The crystal's structure or ground state is in some doubt; see the notes after the results.", "values": {"mean_surface_energy_J_per_m2": 1.7, "work_function_eV": [3.57, 4.13], "mean_tensile_surface_stress_averaged_over_directions_N_per_m": 0.6, "outer_atoms_move_out_from_slab_middle_A": [{"Mg": -0.07, "Hf": -0.1}, {"Rh": -0.26, "In": 0.08}]}, "structure": {"cell": {"a": 3.168, "c": 7.517}, "sites": [["Mg", "1a", 0, 0, 0], ["Hf", "1a", 0, 0, 0.4238], ["Rh", "1b", 0.5, 0.5, 0.2152], ["In", "1b", 0.5, 0.5, 0.7149]], "relaxed_in": "r²SCAN", "starting_structure": "a calculated one from the Alexandria database", "slab": {"atoms": 16, "thickness_A": 12.7, "surface_cell": {"a": 3.17, "b": 7.52, "gamma": 90.0}}}, "ground_state": {"method": "r²SCAN", "program": "dft", "energy_above_hull_meV_per_atom": 45, "magnetic_order": "ferromagnetic", "kind_of_order_is_decided_in_this_method": false}, "notes_on_the_results": {"notes": ["Another cut of this face gives 1.64 J/m².", "Another cut of this face gives 1.57 J/m².", "The remaining notes are on the crystal's structure and ground state.", "The magnetic order is undecided, since the lowest states are too close to rank with confidence. DFT often gives a metal weak moments that the real one lacks, so this one's may not be real."]}, "run_times": {"this_property": ["The learned potential PET-OMat, first guess at the structure, which DFT may not use (4 atoms): 8 s on 4 vCPUs (Intel Xeon).", "The learned potential PET-OMat, screening and relaxations of candidate slabs, 3 runs (at most 96 atoms): from 24 s (1 face) to 90 s (14 faces) on 16 vCPUs, summing to 2.4 min.", "r²SCAN relaxation in a fixed cell, 9 runs (spin-polarised, cell with vacuum): from 62 s (8 atoms, 144 k-points, 4 steps) to 7.0 min (32 atoms, 36 k-points, 6 steps) on 16 vCPUs, summing to 28 min.", "r²SCAN single point, 6 runs: from 80 s (4 atoms, 2,916 k-points, spin-polarised) to 3.9 min (4 atoms, 2,898 k-points, spin-polarised) on 4 vCPUs (Intel Xeon), summing to 14 min.", "r²SCAN single point, 6 runs: from 38 s (16 atoms, 126 k-points, cell with vacuum) to 5.5 min (32 atoms, 72 k-points, spin-polarised, cell with vacuum) on 16 vCPUs (Intel Xeon), summing to 14 min.", "Together these used 13 vCPU-hours.", "These runs were for 6 cuts of its faces together."]}}